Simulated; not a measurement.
{"formula": "Ca2Ir2Sb", "space_group": "C2/c", "property": "electric field gradients and quadrupole couplings", "method": {"name": "r²SCAN", "program": "dft", "known_error": "These runs use's own PAW data, which differ from the ground state's."}, "notes": ["The gradients are for atoms at rest. Vzz is the tensor's principal value of largest size. A coupling is the size of eQVzz/h, for the isotope's tabulated quadrupole moment Q (Stone, IAEA, INDC(NDS)-0833, 2021).", "Spin–orbit coupling is left out, which can move the gradients at and beside Ir and Sb. In our tests it moved some heavy elements' by next to nothing, and Bi's in Bi₂Se₃ by over half."], "caution": "Some of these results are doubtful; see the notes after them.", "values": {"sites": {"Ca": {"Vzz_1e21_V_per_m2": 3.11, "asymmetry": 0.98, "isotope": "43Ca", "quadrupole_coupling_size_MHz": 3.07, "highest_NQR_line_MHz": 0.589}, "Ir": {"Vzz_1e21_V_per_m2": -22.3, "asymmetry": 0.67, "Vzz_axis": "towards a neighbouring Ir", "isotope": "191Ir", "quadrupole_coupling_size_MHz": 440, "highest_NQR_line_MHz": 236}, "Sb": {"Vzz_1e21_V_per_m2": 8.73, "asymmetry": 0.81, "isotope": "121Sb", "quadrupole_coupling_size_MHz": 115, "highest_NQR_line_MHz": 31.3}}}, "structure": {"cell": {"a": 9.922, "b": 5.708, "c": 7.969, "beta": 102.36}, "sites": [["Ca", "8f", 0.1472, 0.1429, 0.1474], ["Ir", "8f", 0.14, 0.3603, 0.4987], ["Sb", "4e", 0, 0.6273, 0.25]], "relaxed_in": "r²SCAN", "starting_structure": "a calculated one from the Alexandria database"}, "ground_state": {"method": "r²SCAN", "program": "dft", "energy_above_hull_meV_per_atom": 77, "magnetic_order": "none"}, "notes_on_the_results": {"notes": ["By Löwdin's projections in the DFT code, Ir's d orbitals hold 8.24 electrons, and dxy + dx²−y² − (dxz + dyz)/2 − dz² is +0.27, with z along the axis of Vzz. These counts move charge from anions to cations, so they compare only between sites with like neighbours, and to about 0.03 electron. A positive imbalance makes Vzz more positive, but uneven p orbitals, which aren't counted, often outweigh it.", "The gradient at Ir is less sure than the known error says.", "At Ca and Sb, a coarser mesh of k-points may change the gradient by up to a quarter, or by 0.04 × 10²¹ V/m² where it is small.", "Where the asymmetry is near 1, Vzz's sign and axis say little."]}, "run_times": {"this_property": ["r²SCAN single point with electric field gradients (10 atoms, 1,920 k-points): 61 s on 16 vCPUs (Intel Xeon).", "r²SCAN single point with electric field gradients on a coarser k-mesh as a check (10 atoms, 847 k-points): 90 s on 4 vCPUs (Intel Xeon).", "r²SCAN single point (10 atoms, 405 k-points): 16 s on 16 vCPUs (AMD EPYC).", "Together these used 27 vCPU-minutes."]}}